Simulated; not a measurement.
{"formula": "Pb2ReF8", "space_group": "P-1", "property": "refractive index and optical absorption", "method": {"name": "r²SCAN+rVV10 by independent particles, moved to HSE06's gap, without excitons, local fields, phonons or spin–orbit coupling", "program": "dft", "known_error": "We have no test on magnets, and in our tests on 54 other crystals with direct gaps over 1.2 eV, it missed the refractive index measured below the gap by 3% on average."}, "notes": ["Spin–orbit coupling, which is left out, may change the gap and this spectrum.", "The onsets share the error of HSE06's gap. In our one test on a magnet of a 4d or 5d metal HSE06's gap was about 2 eV wider than the measured one, and in 44 magnetic insulators of 3d metals it missed by 0.7 eV on average.", "The remaining notes are on the crystal's structure and ground state.", "Without a U, the gap in r²SCAN+rVV10 of a compound with moments on an open d shell can be several times too narrow.", "With spin–orbit coupling a gap in r²SCAN+rVV10 is usually too narrow, so it needn't be nearer the real one than the gap without.", "The magnetic orders were compared without spin–orbit coupling, which is strong on Re, and can change which is lowest.", "r²SCAN+rVV10 can choose the wrong magnetic order, or give one to a crystal that really has none."], "caution": "The crystal's structure or ground state is in some doubt; see the notes after the results.", "structure": {"cell": {"a": 4.697, "b": 5.022, "c": 7.258, "alpha": 108.32, "beta": 104.5, "gamma": 94.92}, "sites": [["Pb", "2i", 0.3213, 0.3367, 0.6573], ["Re", "1a", 0, 0, 0], ["F", "2i", 0.2359, -0.004, 0.2634], ["F", "2i", 0.2591, 0.8107, 0.8491], ["F", "2i", 0.2454, 0.6075, 0.4515], ["F", "2i", 0.2379, 0.366, 0.0391]], "relaxed_in": "r²SCAN+rVV10", "starting_structure": "a calculated one from the Alexandria database"}, "values": {"refractive_index_at_long_wavelengths": 1.77, "electronic_permittivity": 3.14, "refractive_index_at_589_nm": 1.8, "refractive_index_at_589_nm_by_polarisation": {"at 13° from b": 1.78, "at 46° from a": 1.8, "at 27° from c": 1.81}, "birefringence_at_long_wavelengths": 0.026, "birefringence_at_589_nm": 0.028, "abbe_number": 44, "onset_of_direct_absorption_at_1_per_μm_eV": 4.08, "onset_above_band_gap_eV": 0.11, "onset_of_direct_absorption_at_10_per_μm_eV": 6.41, "direct_absorption_at_589_nm_per_μm": 0, "efficiency_of_an_ideal_solar_cell_0.5_μm_thick_by_direct_absorption_percent": 0.0}, "ground_state": {"method": "r²SCAN+rVV10", "program": "dft", "energy_above_hull_meV_per_atom": 0, "magnetic_order": "antiferromagnetic"}, "notes_on_the_results": {"notes": ["Every transition is moved up by 1.42 eV, which makes the least direct gap 4.01 eV, as in HSE06. The band gap in HSE06 is 3.97 eV, and without phonons nothing is absorbed between the two.", "The transition across r²SCAN+rVV10's least direct gap is forbidden or nearly so: its Kane energy 2|p|²/m is under 0.01 eV. The first transition at that point whose mean Kane energy is 1 eV or more lies 3.00 eV higher.", "Some polarisation reaches 1 per μm at 4.05 eV, and at 4.15 eV all of them do, a spread of 0.10 eV. The first polarisation lies at 52° from c and the last at 9° from b, 66° apart.", "Up to 11 eV, the mean ε₂, smoothed by 0.1 eV, has 5 peaks, of which the lowest in energy and the most prominent are 0.21 at 4.2 eV, 1.0 at 6.5 eV, 3.0 at 7.6 eV and 4.9 at 10.4 eV.", "In a magnet one shift for all transitions is crude, and those within an ion's own shell, which colour many such crystals, are missing. Local fields would lower the index and the absorption most for light polarised perpendicular to its layers. In our tests on four layered semiconductors, that index less the one within the layers was 0.2 to 0.6 too high, so a large birefringence may be half the real one, and a small one many times too small or of the wrong sign. With Pb, spin–orbit coupling could lower the edge by anything from almost nothing to about 1.2 eV, and no value from this spectrum is corrected for that. If p, d or f levels of Pb and Re form a band edge, spin–orbit coupling mixes them, which can brighten a weak or forbidden transition, though not one that parity forbids, and can shrink the spread between polarisations.", "The remaining notes are on the crystal's structure and ground state.", "The crystal's relaxation moved far from the starting structure."]}, "run_times": {"this_property": ["HSE06 single point with band energies (22 atoms, 24 k-points, bands at 5 k-points, spin-polarised): 48 s on 16 vCPUs (Intel Xeon).", "r²SCAN+rVV10 single point with independent-particle optics (22 atoms, 144 k-points, 72-point k-mesh for the optics, 176 bands, k·p interpolation between the k-points, spin-polarised): 72 s on 16 vCPUs (Intel Xeon).", "r²SCAN+rVV10 single point with independent-particle optics (22 atoms, 144 k-points, 1 k-point for the optics, 45 empty bands, spin-polarised): 51 s on 16 vCPUs (AMD EPYC).", "Together these used 46 vCPU-minutes."]}}